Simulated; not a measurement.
{"fragment": "SiCl3I", "formula": "SiCl3I", "face": "CsCl-type RuSi(110)", "about": "Part of a network of reactions for the thermal atomic layer deposition of RuSi on itself. The slab was cut from the crystal at rev-vdW-DF2's lattice (a = 2.931 Å), and is 6.3 Å thick, with its lowest 50% of atoms held and Ru and Si outermost. In rev-vdW-DF2 it had the lowest surface energy of 8 endings of 5 low-index faces that aren't polar, each in its smallest cell, at chemical potentials midway between those of the film's equilibria with its two neighbouring solids. In rev-vdW-DF2's tests of this slab with Cl, CO and an adatom, a finer k-mesh than the energies' moved an energy of adsorption by up to 0.03 eV (1.5%), a wider cell (where the site was the same) by 0.02 eV (1.1%), and more held layers by 0.04 eV (2.2%), where the percentages are of those energies' mean size. The film is taken to be this form of the crystal, though it may grow in another, or be amorphous.", "method": "Plane-wave PAW DFT. rev-vdW-DF2 made the structures and vibrations, from starts that learned potentials proposed, and r²SCAN+rVV10, optB88-vdW and RPBE are single points on those structures. optB88-vdW is close kin to rev-vdW-DF2, so their agreement shows little, and RPBE has no dispersion, so it binds large fragments too weakly. A star marks what is adsorbed. Each fragment is alone in its cell on a clean face, where a film that grows is crowded and rough. Energies are electronic, with no zero-point energy unless they say so. The slab is Ru32Si32, with its lowest 32 atoms held, in a cell of 0.97 nm² by 25 Å, with a dipole correction. Its k-mesh is 2×2 shifted for structures and 3×3 for energies, which are extrapolated from a Gaussian smearing of 0.2 eV. Each energy had a search for lower electronic states. rev-vdW-DF2's also tested for a magnet, and the other methods have spin only where it found one. Free molecules and solids were relaxed in rev-vdW-DF2 too, in cells and meshes of their own, and each method has one cutoff for them and the slab. Atoms count as bonded within 1.22 times the sum of their covalent radii plus 0.1 Å, and hollows of different stacking aren't told apart. Wavenumbers are with the slab held still, so by the reduced mass the stretch of a bond to one of its atoms is too low, by up to about half where that atom is much the lighter.", "search": "The learned potential PET-MAD relaxed 112 starts, which were made by bringing the free molecule down onto the face, so a form that lies behind a barrier isn't among them. It then tried 96 changes to the lowest. Another learned potential relaxed 144 more starts. DFT relaxed 5 of the proposed structures.", "known_errors": ["Against 9 binding energies of H, O and small molecules on Ru, Rh and Ir, derived from measurements, the mean absolute error was 0.33 eV (29% of the mean size) in rev-vdW-DF2, 0.49 (43%) in r²SCAN+rVV10, 0.33 (29%) in optB88-vdW and 0.29 (25%) in RPBE. In rev-vdW-DF2, all of them were too strong. RPBE's error is mostly that of NH₃ and two alkanes, which it binds too weakly or not at all. In rev-vdW-DF2, 7 differences between them of over 0.2 eV (0.61 on average) were 25% off, and 100% had the right sign. So rev-vdW-DF2 missed our pass mark (0.2 eV and 25%, with differences under 50% off and 85% right in sign). Trends between faces are barely tested. No measured case had a halogen, a precursor or a large ligand, or was on Mo or a compound.", "A random 75 early fragments were searched again, about three times as hard and from another seed. In rev-vdW-DF2 that found a state over 0.1 eV lower (3% of a mean formation energy) in 6 of them, by at most 0.8 eV. The larger ones among them had had about 50 to 65 starts on PET-MAD, where later ones have 112."], "adsorption_energy_eV": {"reaction": "SiCl3I(g) → SiCl3I*", "rev-vdW-DF2": -0.74, "r²SCAN+rVV10": -0.84, "optB88-vdW": -0.79, "RPBE": 0.3, "range": "1.14 eV, 171% of their mean size (0.10 eV without RPBE)", "signs": "differ, but only by RPBE's"}, "formation_energy_eV": {"reaction": "3 HCl(g) + SiH4(g) + HI(g) → SiCl3I* + 4 H2(g)", "rev-vdW-DF2": -3.74, "r²SCAN+rVV10": -3.98, "optB88-vdW": -3.88, "RPBE": -2.31, "range": "1.67 eV, 48% of their mean size (0.24 eV without RPBE)", "signs": "agree"}, "desorption": {"about": "Whole, by detailed balance with an ideal gas, assuming that every collision sticks with no barrier, on 15 sites a nm². It may react sooner. The adsorbate's atoms vibrate harmonically on a rigid slab, with imaginary modes and those under 50 cm⁻¹ raised to that, which understates the entropy of what is loosely bound.", "°C": [200, 300, 400], "rev-vdW-DF2_zero_point_change_on_adsorbing_eV": 0.01, "free_energy_of_adsorption_at_10_Pa_eV": {"rev-vdW-DF2": [0.54, 0.8, 1.05], "r²SCAN+rVV10": [0.44, 0.69, 0.94], "optB88-vdW": [0.5, 0.75, 1.0]}, "log10_rate_constant_per_s": {"rev-vdW-DF2": [9.5, 10.7, 11.5], "r²SCAN+rVV10": [8.4, 9.8, 10.7], "optB88-vdW": [9.0, 10.2, 11.1], "range": [1.1, 0.9, 0.8]}, "unbound_at_this_structure_or_too_weakly_bound_for_a_rate_in": ["RPBE"]}, "in_rev-vdW-DF2": {"bonded": "I to 1 Ru", "bonds_to_the_slab_Å": {"I5–Ru(s)": [2.79]}, "own_bonds_Å": {"Cl1–Si2": 2.04, "Si2–Cl3": 2.05, "Si2–Cl4": 2.04, "Si2–I5": 2.5}, "bader_charge_e": 0.05, "bader_charges_e": {"Cl1": -0.72, "Si2": 2.48, "Cl3": -0.72, "Cl4": -0.71, "I5": -0.27}, "work_function_eV": {"clean": 5.14, "with_it": 4.47}, "d_band_centre_of_the_bonded_atoms_when_clean_eV": -1.33, "largest_move_of_a_slab_atom_Å": 0.12, "wavenumbers_cm-1": "18 25 26 31 39 70 104 116 142 173 176 288 465 564 581", "poses_and_their_eV_above_it_on_the_structures_mesh": [["I to 1 Ru", 0.0], ["I to 1 Ru", 0.03]], "structure_Å": "Cl1 0.00 0.00 3.63; Si2 -1.59 1.25 3.88; Cl3 -3.27 0.39 3.09; Cl4 -1.88 1.64 5.87; I5 -1.16 3.42 2.72; Ru(s) -1.27 3.00 -0.03"}, "run_times": ["a search for a fragment's poses with the learned potential PET-MAD (69 atoms): 252 s on 16 vCPUs (AMD EPYC).", "relaxations with a learned potential, and not DFT (69 atoms): 16 s on one shared H100.", "rev-vdW-DF2 relaxation of a slab, 6 runs (64 to 69 atoms): 22 to 316 s each on 16 vCPUs (AMD EPYC, Intel Xeon).", "rev-vdW-DF2 single point on a slab, with a search for lower electronic states, 3 runs (64 to 69 atoms): 13 to 208 s each on 16 vCPUs (AMD EPYC).", "r²SCAN+rVV10 single point on a slab, with a search for lower electronic states, 2 runs (64 to 69 atoms): 79 to 256 s each on 16 vCPUs (AMD EPYC, Intel Xeon).", "optB88-vdW single point on a slab, with a search for lower electronic states, 2 runs (64 to 69 atoms): 22 to 34 s each on 16 vCPUs (AMD EPYC).", "RPBE single point on a slab, with a search for lower electronic states, 2 runs (64 to 69 atoms): 19 to 52 s each on 16 vCPUs (AMD EPYC, Intel Xeon).", "rev-vdW-DF2 force constants of an adsorbate by finite differences in the DFT code (69 atoms): 476 s on 16 vCPUs (Intel Xeon)."]}